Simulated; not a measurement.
{"formula": "Ba3NpF10", "space_group": "Cmcm", "property": "Bader charges", "method": {"name": "r²SCAN+U (U = 1 eV on Np), with Bader's analysis of the density", "program": "our DFT code", "known_error": "In our tests on over 100 crystals, our DFT code's and VASP's mean charges of an element differed by 0.01 e in the median, and by about 0.3 e at most, in perchlorates, where our DFT code's match a calculation with all the electrons."}, "notes": ["Sites are numbered by element in the order of the structure's list, and are given only where an element's atoms differ by 0.05 e or more.", "A Bader charge is not an oxidation state: in a salt it's usually smaller, and in an alloy it also counts how the atoms share the space.", "Our own script averages the atoms' charges, and gives any maximum of the density on a bond between two like atoms of a non-metal or metalloid to those atoms.", "The values leave out spin–orbit coupling.", "The remaining notes are on the crystal's structure and ground state.", "The ground state's moments on neptunium are the spins alone, without the orbital moments that spin–orbit coupling brings. The real moments on neptunium, and their order, may be quite different, or they may vanish.", "r²SCAN+U can choose the wrong magnetic order, or give one to a crystal that really has none."], "caution": "The crystal's structure or ground state is in some doubt; see the notes after the results.", "structure": {"cell": {"a": 11.146, "b": 13.416, "c": 6.28}, "sites": [["Ba", "4c", 0, 0.1092, 0.25], ["Ba", "8g", 0.2164, 0.3898, 0.25], ["Np", "4c", 0, 0.6803, 0.25], ["F", "8e", 0.1361, 0, 0], ["F", "8f", 0, 0.4003, 0.0538], ["F", "8g", 0.1704, 0.5893, 0.25], ["F", "16h", 0.1236, 0.227, 0.5286]], "relaxed_in": "r²SCAN+U (U = 1 eV on Np)", "starting_structure": "a guess, made by putting other elements into another crystal's structure, and relaxing or resizing it with learned potentials"}, "values": {"mean_charges_e": {"Ba": 1.74, "Np": 2.83, "F": -0.81}, "charges_of_unlike_sites_e": {"F1": -0.85, "F2": -0.77, "F3": -0.79, "F4": -0.81}, "mean_basin_volumes_Å3": {"Ba": 23.8, "Np": 15.1, "F": 14.7}}, "ground_state": {"method": "r²SCAN+U", "program": "our DFT code", "energy_above_hull_meV_per_atom": 0, "magnetic_order": "ferromagnetic", "kind_of_order_is_decided_in_this_method": false}, "notes_on_the_results": {"notes": ["The remaining notes are on the crystal's structure and ground state.", "The magnetic order is undecided, since the lowest states are too close to rank with confidence."]}, "run_times": {"this_property": ["Our DFT code, r²SCAN+U single point with Bader charges (28 atoms, 90 k-points, spin-polarised): 23 s on 16 vCPUs (AMD EPYC)."]}}